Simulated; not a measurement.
{"formula": "Na3MnV2Se6", "space_group": "C2/m", "property": "relaxed structure and formation energy", "method": {"name": "r²SCAN", "program": "dft", "known_error": "On magnetic metals in our tests, it missed measured formation enthalpies by 0.08 eV per atom and volumes by 2% on average. Its competing phases and elements may have used any of our builds. Put on one zero, their energies agreed within 0.13 meV per atom in nine of ten, but about one magnetic run in fifty ended in another state."}, "notes": ["A learned potential took the relaxation's first steps, and DFT finished it. No distortion of lower symmetry was looked for, except any that an order of spins or orbitals brings, so the crystal may be unstable against one.", "The hull is built from a list of measured and predicted phases of these elements, in the same method. Most of those were relaxed by a learned potential and then loosely by DFT, which in a few left the potential's cell as it was.", "In our tests the cohesive energies of 22 transition metals missed by 0.4 eV per atom on average, and a compound carries its elements' errors in proportion.", "A label such as Na1 counts that element's sites, in the structure's order.", "Our list of phases has no other structure of this formula, so none was compared.", "Without a U, r²SCAN can turn an insulating sulfide or selenide with moments into a metal, as r²SCAN did GaV₄S₈ in our tests, though most such metals had no gap in HSE06 either.", "r²SCAN can give a metal moments that are too large, or that the real one lacks, and can choose the wrong order."], "caution": "Some of these results are doubtful; see the notes after them.", "structure": {"cell": {"a": 6.672, "b": 11.12, "c": 7.137, "beta": 108.03}, "sites": [["Na", "2a", 0, 0, 0], ["Na", "4g", 0, 0.3281, 0], ["Mn", "2d", 0, 0.5, 0.5], ["V", "4h", 0, 0.1533, 0.5], ["Se", "4i", 0.2385, 0, 0.7197], ["Se", "8j", 0.2281, 0.334, 0.6996]], "relaxed_in": "r²SCAN", "before_relaxation": {"source": "a calculated one from the Alexandria database", "space_group": "C2/m", "cell": {"a": 6.689, "b": 11.151, "c": 7.212, "beta": 107.77}, "sites": [["Na", "2a", 0, 0, 0], ["Na", "4g", 0, 0.3273, 0], ["Mn", "2d", 0, 0.5, 0.5], ["V", "4h", 0, 0.1521, 0.5], ["Se", "4i", 0.2363, 0, 0.7201], ["Se", "8j", 0.2284, 0.3331, 0.6954]]}}, "values": {"formation_energy_eV_per_atom": -1.107, "energy_above_hull_meV_per_atom": 1, "cohesive_energy_eV_per_atom": 3.69, "band_gap_eV": 0.0, "states_at_fermi_level_per_eV_per_atom": 0.27, "unenhanced_sommerfeld_coefficient_mJ_per_K2_per_mol_of_atoms": 0.63, "density_g_per_cm3": 4.61, "volume_Å3_per_atom": 20.98, "magnetic_order": "ferromagnetic", "kind_of_order_is_decided_in_this_method": true, "net_moment_μB_per_formula_unit": 8.0, "dimensions_of_bonding": 3, "is_polar": false, "nearest_neighbours_Å": {"V–Se": 2.52, "Mn–Se": 2.53, "Na–Se": 2.92}, "neighbours": {"Na1": "6 Se (2 at 2.92 and 4 at 2.98 Å) [NaSe₆ octahedron, angles 77 to 103°]", "Na2": "6 Se (2 at 2.92, 2 at 2.95 and 2 at 2.99 Å) [NaSe₆ octahedron, angles 78 to 105°]", "Mn": "6 Se (4 at 2.53 and 2 at 2.68 Å) [MnSe₆ octahedron, angles 86 to 94°]", "V": "6 Se (2 at 2.52, 2 at 2.63 and 2 at 2.65 Å) [VSe₆ octahedron, angles 82 to 96°]", "Se1": "2 V at 2.52 Å, 1 Mn at 2.68 Å and 3 Na at 2.92 Å", "Se2": "1 Mn at 2.53 Å, 2 V at 2.63 and 2.65 Å and 3 Na (1 at 2.95, 1 at 2.98 and 1 at 2.99 Å)"}, "shortest_distances_of_other_pairs_Å": {"V–V": 3.41, "Na–Na": 3.65, "Mn–V": 3.75, "Na–V": 3.95}, "lowest_mixture_of_other_formulas": [{"formula": "Na2MnVSe4", "space_group": "P2/m", "share_of_atoms": 0.667, "formation_energy_eV_per_atom": -1.087, "structure_is_from": "Alexandria"}, {"formula": "NaVSe2", "space_group": "C2/m", "share_of_atoms": 0.333, "formation_energy_eV_per_atom": -1.151, "structure_is_by_analogy": true}], "energy_above_that_mixture_meV_per_atom": 1}, "notes_on_the_results": {"notes": ["The states at the Fermi level are averaged over about 0.1 eV. Its bands overlap so little that this average may be what gives it most of them, so they and the Sommerfeld coefficient are only rough.", "Through its 6 Se, each Na shares edges with 6 Na, 2 Mn and 4 V, and corners with 2 Mn and 4 V. Through its 6 Se, Mn shares edges with 6 Na and 6 V, and corners with 6 Na. Through its 6 Se, V shares edges with 6 Na, 3 Mn and 3 V, and corners with 6 Na.", "The formation energy is relative to bcc Na, antiferromagnetic δ-Mn (lower in r²SCAN than its usual form), bcc V and trigonal Se.", "The relaxed crystal is itself among the listed phases, one from Alexandria.", "It has no gap, as the valence and conduction bands overlap, by at least 0.04 eV."]}, "run_times": {"relaxation_and_ground_state": ["The learned potential PET-OMat, first guess at the structure, which DFT may not use (12 atoms): 9 s on 4 vCPUs (AMD EPYC).", "r²SCAN single point (12 atoms, 42 k-points, spin-polarised): 27 s on 4 vCPUs (Intel Xeon).", "r²SCAN single point, 21 runs (spin-polarised): from 10 s (12 atoms, 192 k-points, light settings) to 3.6 min (48 atoms, 128 k-points) on 16 vCPUs, summing to 18 min.", "r²SCAN relaxation, 5 runs (spin-polarised): from 24 s (12 atoms, 160 k-points, 7 steps) to 5.2 min (48 atoms, 48 k-points, 7 steps) on 16 vCPUs (Intel Xeon), summing to 12 min.", "r²SCAN single point with band energies, 3 runs (12 atoms, 8×8×8 k-mesh, spin-polarised): from 54 s (bands at 23 k-points) to 1.8 min (bands at 272 k-points) on 16 vCPUs, summing to 3.6 min.", "Together these used 9.1 vCPU-hours."]}}